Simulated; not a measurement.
{"formula": "C6H18N4O4", "space_group": "P2_1/c", "property": "band gap", "method": {"name": "HSE06, without phonons or spin–orbit coupling, but for the values that name the coupling", "program": "dft", "known_error": "In our tests on crystals of molecules or rare-gas atoms, HSE06's gap was 2 to 4.6 eV narrower than our G₀W₀'s and 3.8 narrower than one measured band gap, though 0.3 above one edge of absorption."}, "notes": ["HSE06's band edges were sought on its k-mesh, at points where the ground state's bands lie at or near their edges, and where its own levels pointed to a narrower gap. So a place that symmetry doesn't fix is usually taken from those bands, and is only rough.", "Coordinates of k are in the reciprocal axes of the conventional cell."], "values": {"band_gap_eV": 7.02, "gap_type": "indirect", "valence_top_at": "Γ", "conduction_bottom_at": "near k = (0, 0.42, 0)", "least_direct_gap_eV": 7.11, "least_direct_gap_at": "near k = (0, 0.33, 0)", "band_gap_with_spin_orbit_eV": 7.02}, "structure": {"cell": {"a": 5.13, "b": 7.079, "c": 14.175, "beta": 100.08}, "sites": [["C", "4e", 0.0395, 0.0619, 0.0441], ["C", "4e", 0.1916, 0.5951, 0.4042], ["C", "4e", 0.452, 0.1065, 0.3597], ["H", "4e", 0.1132, 0.1981, 0.0231], ["H", "4e", 0.146, 0.6492, 0.8497], ["H", "4e", 0.1373, 0.6021, 0.1197], ["H", "4e", 0.2016, -0.0049, 0.0936], ["H", "4e", 0.2538, 0.0376, 0.8756], ["H", "4e", 0.236, 0.2036, 0.2363], ["H", "4e", 0.2846, 0.5161, 0.0257], ["H", "4e", 0.3609, 0.6528, 0.4539], ["H", "4e", 0.4176, 0.7064, 0.26], ["O", "4e", 0.1243, 0.7212, 0.3242], ["O", "4e", 0.2514, 0.0661, 0.397], ["N", "4e", 0.3031, 0.5681, 0.0936], ["N", "4e", 0.4235, 0.1877, 0.2732]], "relaxed_in": "r²SCAN+rVV10", "starting_structure": "a measured one from the Crystallography Open Database"}, "ground_state": {"method": "r²SCAN+rVV10", "program": "dft", "energy_above_hull_meV_per_atom": 73, "band_gap_eV": 5.91, "magnetic_order": "none"}, "notes_on_the_results": {"notes": ["Spin–orbit coupling doesn't change the gap in r²SCAN on this structure, and so is taken not to change HSE06's.", "The remaining notes are on the crystal's structure and ground state.", "Its volume ends 8% smaller than in the measured structure from which it began. The calculation leaves out thermal and zero-point expansion."]}, "run_times": {"this_property": ["HSE06 single point with band energies (64 atoms, 18 k-points, bands at 7 k-points): 26 s on 16 vCPUs (AMD EPYC).", "r²SCAN single point, 2 runs (64 atoms): 10 s (24 k-points) and 15 s (84 k-points) on 16 vCPUs (AMD EPYC).", "r²SCAN single point with band energies, 3 runs (64 atoms, 24 k-points): from 8 s (bands at 9 k-points) to 15 s (bands at 53 k-points) on 16 vCPUs (AMD EPYC), summing to 35 s.", "r²SCAN+SOC single point with band energies (64 atoms, 24 k-points, with a search for the band edges over many further k-points): 37 s on 16 vCPUs (Intel Xeon).", "Together these used 33 vCPU-minutes.", "Of these, the runs added for a study of the band edges with spin–orbit coupling (methods run: r²SCAN, r²SCAN+SOC) used 26 vCPU-minutes.", "A calculation may also rest on runs that weren't added for it."]}}